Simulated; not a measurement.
{"formula": "Li8PbO6", "space_group": "R-3", "property": "point defect", "of": {"defect": "interstitial Li"}, "method": {"name": "DD-RSH-CAM supercell at one k-point, with the atoms held where r²SCAN left them after a search in PBEsol, and corrected for its size", "program": "VASP 6.6.1, with our DFT code for the band gap and the permittivities, and pydefect 0.10.1 for the correction"}, "notes": ["Charges from +1 to −1 were calculated, in a supercell of 90 atoms whose images lie 9.9 Å apart. There, at one mean-value k-point, away from Γ, VASP relaxed seven defect structures with PBEsol, and then, with r²SCAN, the best at each charge that the defect held. A relaxation stops, often at its first step in the second functional, once it is predicted to gain under 4 meV more in the first or 8 meV in the second, and that gain is counted. One that runs out of steps may have up to 50 meV left. The size correction (after Kumagai and Oba) uses a static permittivity of 11.9 to 12.2 by axis.", "A charge more negative than 0 would be unusual for this defect, and isn't counted.", "Only its likeliest places were calculated, so a lower one may have been missed. Only the nearest neighbours are listed, so longer bonds may be left out.", "In our tests on nine oxides of Zn, Cd or main-group metals, DD-RSH-CAM's gap was always wider than the measured one, by 0.7 eV on average. So this gap may be too wide, and levels may lie nearer one edge or both than is given.", "The remaining notes are on the crystal's structure and ground state.", "The gap in r²SCAN is typically 20 to 30% too narrow, by our tests."], "caution": "Some of these results are doubtful; see the notes after them.", "structure": {"cell": {"a": 5.521, "c": 15.626}, "sites": [["Li", "6c", 0, 0, 0.3491], ["Li", "18f", 0.0199, 0.3712, 0.8787], ["Pb", "3a", 0, 0, 0], ["O", "18f", 0.0083, 0.3559, 0.7507]], "relaxed_in": "r²SCAN", "starting_structure": "a measured one from the Crystallography Open Database"}, "values": {"host_band_gap_eV": 5.85, "stable_charges": null, "transition_levels": null}, "ground_state": {"method": "r²SCAN", "program": "our DFT code", "energy_above_hull_meV_per_atom": 0, "magnetic_order": "none"}, "notes_on_the_results": {"notes": ["VASP then ran DD-RSH-CAM on four of the defect's structures and on the perfect cell, with the atoms held. Those are the states that were stable in r²SCAN or might become so, and the hybrid hasn't tested any other charge. The valence-band top is the perfect cell's highest level, moved by r²SCAN's step from its k-point to the true top, and the gap of 5.9 eV is DD-RSH-CAM's by our DFT code. These values leave out spin–orbit coupling, which widens the ground state's gap by 0.02 eV. DD-RSH-CAM's share of exact exchange falls from 100% at short range to 29% at long range, which is the inverse of the crystal's electronic permittivity, and is half way between at 0.4 Å.", "As the Fermi level rises through the gap, the defect's charge seems to go from +1 to −1. (+1/−1) isn't settled, and came out 4.86 eV above the valence-band top and 0.99 eV below the conduction-band bottom. It takes more than one electron at once, but there the charge 0 lies 0.02 eV higher, so near that a negative U isn't shown.", "Counting from the valence-band top, the study from r²SCAN's energies, in HSE06's gap of 4.1 eV, has (+1/0) at 2.99 eV. That puts (+1/0) 1.10 eV below HSE06's conduction-band bottom. That study's energy at a charge of 0 isn't plain r²SCAN's, whose self-interaction tends to spread a carrier. The trapped electron's energy is taken from its orbital, as calculated in the same structure without that carrier. Not all of that study's levels are settled.", "At a charge of +1, it has 6 O at 2.10 to 2.18 Å and 8 Li at 2.15 to 2.51 Å. At a charge of −1, it has 6 O at 2.10 to 2.19 Å and 6 Li at 2.14 to 2.19 Å.", "With self-interaction taken out, the study in r²SCAN traps an electron 1.10 eV from the conduction-band bottom, at a charge of 0. Methods can differ by half an eV or more on such a carrier, even on one structure.", "At a charge of −1 the defect has more electrons than its kind usually holds. The extra electrons may be trapped on the host's atoms beside it, and no run shows whether they would be lower if trapped far away.", "No starting structure put a second electron into the first one's distortion, so a state with two may lie lower than any here, which would deepen its level or add one."], "on_the_method": {"known_error": "This sort of defect wasn't checked systematically, but donors' levels deeper than 0.1 eV were 0.4 eV from measured ones on average, and anion vacancies' 0.2 eV."}}, "run_times": {"this_property": ["Our DFT code, r²SCAN DFPT permittivity and Born charges with their ground state (15 atoms, 4×4×4 k-mesh, further k-points of its own for the field's response): 8 s on 16 vCPUs (AMD EPYC).", "Our DFT code, RPA@r²SCAN dielectric matrix at one q-point with its ground state (15 atoms, 4 k-points, 1,234 empty bands, 150 eV screening cutoff): 16 s on 16 vCPUs (Intel Xeon).", "Our DFT code, DD-RSH-CAM single point (15 atoms, 50 k-points): 21 s on 16 vCPUs (AMD EPYC).", "Our DFT code, DD-RSH-CAM's screened stand-in single point with band energies (15 atoms, 50 k-points, bands at 2 k-points): 34 s on 16 vCPUs (AMD EPYC).", "Our DFT code, r²SCAN single point (15 atoms, 4×4×4 k-mesh): 6 s on 4 vCPUs (AMD EPYC).", "Our DFT code, HSE06 single point with band energies (15 atoms, 50 k-points, bands at 2 k-points): 29 s on 16 vCPUs (AMD EPYC).", "Our DFT code, r²SCAN single point with band energies (15 atoms, 196 k-points, bands at 4 k-points): 7 s on 4 vCPUs (AMD EPYC).", "Our DFT code, r²SCAN DFPT Γ-point phonons, permittivity and Born charges with their ground state (15 atoms, 4×4×4 k-mesh, further k-points of its own for the field's response): 15 s on 16 vCPUs (AMD EPYC).", "pydefect, finite-size charge corrections, 14 runs: 2 to 3 s each on 4 vCPUs, summing to 30 s.", "Its runs, timed or not, include those on the perfect crystal, and the semilocal search for the defect's structures."]}}